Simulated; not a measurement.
{"formula": "Sr5Ge2P", "space_group": "I4/mcm", "property": "relaxed structure and formation energy", "method": {"name": "r²SCAN", "program": "dft", "known_error": "On alloys and other crystals with few anions or none in our tests, it missed measured formation enthalpies by 0.05 eV per atom and volumes by 1.5% on average. Its competing phases and elements may have used any of our builds. Put on one zero, their energies agreed within 0.13 meV per atom in nine of ten, but about one magnetic run in fifty ended in another state."}, "notes": ["A learned potential took the relaxation's first steps, and DFT finished it. No distortion of lower symmetry was looked for, except any that an order of spins or orbitals brings, so the crystal may be unstable against one.", "A label such as Sr1 counts that element's sites, in the structure's order.", "The formation energy is relative to fcc Sr (ferromagnetic in r²SCAN, unlike the real metal; the moments lower that metal by about 8 meV per Sr atom), diamond Ge and black P (measured enthalpies usually start from red P or else from white P, which lies higher).", "Our list of phases has no other structure of this formula, so none was compared.", "Its gap is called direct or indirect in the zone of the magnetic cell, which is twice as large as the crystal's primitive cell and folds its bands.", "r²SCAN can choose the wrong magnetic order, or give one to a crystal that really has none."], "structure": {"cell": {"a": 8.125, "c": 15.156}, "sites": [["Sr", "4c", 0, 0, 0], ["Sr", "16l", 0.1737, 0.6737, 0.1449], ["Ge", "8h", 0.3851, 0.8851, 0], ["P", "4a", 0, 0, 0.25]], "relaxed_in": "r²SCAN", "before_relaxation": {"source": "a calculated one from the Alexandria database", "space_group": "I4/mcm", "cell": {"a": 8.152, "c": 15.267}, "sites": [["Sr", "4c", 0, 0, 0], ["Sr", "16l", 0.1742, 0.6742, 0.1451], ["Ge", "8h", 0.3842, 0.8842, 0], ["P", "4a", 0, 0, 0.25]]}}, "values": {"formation_energy_eV_per_atom": -0.803, "energy_above_hull_meV_per_atom": 46, "cohesive_energy_eV_per_atom": 3.32, "band_gap_eV": 0.5, "gap_is_direct": false, "least_direct_gap_eV": 0.57, "density_g_per_cm3": 4.08, "volume_Å3_per_atom": 31.27, "magnetic_order": "antiferromagnetic", "kind_of_order_is_decided_in_this_method": true, "net_moment_μB_per_formula_unit": 0.0, "dimensions_of_bonding": 3, "is_polar": false, "nearest_neighbours_Å": {"Ge–Ge": 2.64, "Sr–Ge": 3.25, "Sr–P": 3.4}, "neighbours": {"Sr1": "4 Ge at 3.27 Å, 8 Sr at 3.72 Å and 2 P at 3.79 Å", "Sr2": "3 Ge (2 at 3.25 and 1 at 3.27 Å), 2 P at 3.40 Å and 4 Sr (1 at 3.64, 2 at 3.72 and 1 at 3.99 Å)", "Ge": "1 Ge at 2.64 Å and 8 Sr (4 at 3.25 and 4 at 3.27 Å)", "P": "10 Sr (8 at 3.40 and 2 at 3.79 Å)"}, "lowest_mixture_of_other_formulas": [{"formula": "Sr2Ge", "space_group": "Pnma", "share_of_atoms": 0.562, "formation_energy_eV_per_atom": -0.649, "structure_is_from": "the Materials Project"}, {"formula": "Sr3P2", "space_group": "I-42d", "share_of_atoms": 0.312, "formation_energy_eV_per_atom": -1.259, "structure_is_from": "the Materials Project"}, {"formula": "SrGe", "space_group": "Cmcm", "share_of_atoms": 0.125, "formation_energy_eV_per_atom": -0.721, "structure_is_from": "the Materials Project"}], "energy_above_that_mixture_meV_per_atom": 46}, "notes_on_the_results": {"notes": ["The hull is built from a list of measured and predicted phases of these elements, in the same method. Most of those were relaxed by a learned potential and then loosely by DFT, which in a few left the potential's cell as it was. Unlike the crystal, the competing phases and elements weren't searched for opposed orders of spins that no one atom holds, which could lower some of them.", "Each spin is spread over several atoms or lies between them. The spin density's absolute value adds up to 0.91 μB per formula unit, and the moments within atomic spheres, without their signs, to 0.21. The state that counts as parallel spins has a net moment of 0.98 μB per formula unit."]}, "run_times": {"relaxation_and_ground_state": ["The learned potential PET-MAD, first guess at the structure, which DFT may not use (16 atoms): 13 s on 4 vCPUs (AMD EPYC).", "r²SCAN single point, 7 runs (16 atoms): from 11 s (75 k-points, light settings) to 40 s (75 k-points, spin-polarised, light settings) on 4 vCPUs, summing to 2.6 min.", "r²SCAN single point, 5 runs: from 12 s to 19 s (both of those: 16 atoms, 75 k-points, spin-polarised, light settings) on 16 vCPUs, summing to 79 s.", "r²SCAN relaxation, 2 runs (16 atoms, 75 k-points, 4 steps): 7 s and 11 s (spin-polarised) on 16 vCPUs (AMD EPYC).", "r²SCAN single point, 15 runs (spin-polarised): from 30 s (16 atoms, 32 k-points, light settings) to 5.1 min (32 atoms, 32 k-points, light settings) on 4 vCPUs (Intel Xeon), summing to 24 min.", "r²SCAN single point, 2 runs (32 atoms, 108 k-points, spin-polarised): 48 s to 7.4 min each on 16 vCPUs (Intel Xeon).", "r²SCAN single point with band energies (32 atoms, 100 k-points, bands at 25 k-points, spin-polarised): 2.6 min on 16 vCPUs (Intel Xeon).", "r²SCAN single point with band energies (32 atoms, 100 k-points, bands at 10 k-points, spin-polarised): 3.8 min on 4 vCPUs (Intel Xeon).", "Together these used 5.4 vCPU-hours."]}}